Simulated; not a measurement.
{"formula": "MnNi5Se", "space_group": "P4/mmm", "property": "electric field gradients and quadrupole couplings", "method": {"name": "r²SCAN", "program": "our DFT code", "known_error": "In our tests on 74 crystals, none a known magnet or with a U, 83 quadrupole couplings lay typically 10% from the measured ones, but small ones can be far off, and in four salts with nearly degenerate d orbitals Fe's Mössbauer splittings were mostly 1.6 to 3 times too large."}, "notes": ["The gradients are for atoms at rest. Vzz is the tensor's principal value of largest size. A coupling is the size of eQVzz/h, for the isotope's tabulated quadrupole moment Q (Stone, IAEA, INDC(NDS)-0833, 2021). A site's number counts its element's sites in the structure's order.", "The gradients are those of the magnetic state, whose order, uneven filling of the orbitals or slight distortion can give a site a gradient or an asymmetry that the structure's symmetry forbids. Where it makes a site's atoms differ, the largest is given. An NQR line leaves out the hyperfine field of that order, which would split it.", "The remaining notes are on the crystal's structure and ground state.", "r²SCAN can give a metal moments that are too large, or that the real one lacks, and can choose the wrong order."], "caution": "Some of these results are doubtful; see the notes after them.", "values": {"sites": {"Mn": {"Vzz_1e21_V_per_m2": -0.45, "asymmetry": 0.0, "Vzz_axis": "along c", "isotope": "55Mn", "quadrupole_coupling_size_MHz": 3.6, "highest_NQR_line_MHz": 1.08}, "Ni1": {"Vzz_1e21_V_per_m2": null}, "Ni2": {"Vzz_1e21_V_per_m2": -2.16, "asymmetry": 0.81, "isotope": "61Ni", "quadrupole_coupling_size_MHz": 8.47, "highest_NQR_line_MHz": 4.68}, "Se": {"Vzz_1e21_V_per_m2": 4.26, "asymmetry": 0.0}}}, "structure": {"cell": {"a": 3.582, "c": 6.731}, "sites": [["Mn", "1a", 0, 0, 0], ["Ni", "1c", 0.5, 0.5, 0], ["Ni", "4i", 0, 0.5, 0.2636], ["Se", "1d", 0.5, 0.5, 0.5]], "relaxed_in": "r²SCAN", "starting_structure": "a calculated one from the Alexandria database"}, "ground_state": {"method": "r²SCAN", "program": "our DFT code", "energy_above_hull_meV_per_atom": 147, "magnetic_order": "antiferromagnetic"}, "notes_on_the_results": {"notes": ["In 10²¹ V/m², Vzz comes out as +0.43 (asymmetry 0.00) at Ni1. That isn't given as a value, since it changes much with the k-points.", "At Mn, a coarser mesh of k-points changes the gradient by 6%.", "By Löwdin's projections, Mn's d orbitals hold 5.67 electrons, and dxy + dx²−y² − (dxz + dyz)/2 − dz² is −0.02, with z along the axis of Vzz. These counts move charge from anions to cations, so they compare only between sites with like neighbours, and to about 0.03 electron. A positive imbalance makes Vzz more positive, but uneven p orbitals, which aren't counted, often outweigh it.", "The gradient at Ni2 is less sure than the known error says. In our repeats of gradients over 0.3 × 10²¹ V/m² that passed our other checks, our DFT code's and VASP's sizes differed by over a quarter at 17 of 48 sites of Ni and 12 of 44 of Ir, against 4% of all others.", "At Ni2 and Se, a coarser mesh of k-points may change the gradient by up to a quarter, or by 0.04 × 10²¹ V/m² where it is small.", "Where the asymmetry is near 1, Vzz's sign and axis say little."]}, "run_times": {"this_property": ["Our DFT code, r²SCAN single point with electric field gradients, 2 runs (14 atoms, spin-polarised): 16 s (512 k-points) and 22 s (1,176 k-points) on 16 vCPUs (AMD EPYC).", "Our DFT code, r²SCAN single point (14 atoms, 512 k-points, spin-polarised): 17 s on 16 vCPUs (AMD EPYC).", "Together these used 15 vCPU-minutes."]}}